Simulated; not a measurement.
{"formula": "BiThTe", "space_group": "P4/nmm", "property": "optical response and colour of a metal", "method": {"name": "r²SCAN+rVV10", "program": "dft", "known_error": "In our tests on 21 metals, its reflectance near 633 nm missed the measured one by 4 percentage points in the median, but by 19 to 28 in copper, TiN and AuAl₂, and in an earlier test by 38 in VN."}, "notes": ["The spectrum is that of independent particles, without local fields or spin–orbit coupling. The free electrons' damping isn't calculated, but taken as 0.1 eV. The transitions between bands are smeared by 0.1 eV, and their lifetimes, which would smooth peaks and dips, are left out.", "A reflectance is a flat surface's at normal incidence, and the colour is that of its mirror reflection in daylight. They and ε are means over polarisations. The film is free-standing and has that mean ε, and the sunlight is AM1.5G. The sphere is far smaller than the wavelength, and a value for a range is a mean over photon energy. The dip is the lowest clear local minimum from 390 to 750 nm, and its place is only rough.", "The lowest plasmon is taken as the first energy at which ε₁ rises through zero with an ε₂ under 2, or under 5 if that zero is sharp. The strongest peak of energy loss can lie far higher. Over 8 eV ε₁ often grazes zero, so the plasmon can be many eV wide, and another zero could have counted. Its energy hasn't been tested against measurement."], "values": {"unscreened_plasma_energy_of_free_electrons_eV": 4.36, "least_unscreened_plasma_energy_over_polarisations_eV": 1.29, "polarisation_of_plasmon_and_onset": "across c", "lowest_plasmon_eV": 15.7, "interband_onset_eV": null, "reflectance_percent": {"450 nm": 45, "550 nm": 38, "633 nm": 35, "650 nm": 35}, "permittivity_at_633_nm": {"ε1": 9.2, "ε2": 7.5}, "dip_in_reflectance": {"wavelength_nm": 720, "reflectance_percent": 33}, "interband_ε2": {"0.5 eV": 10, "0.75 eV": 9.8, "1 eV": 8.9, "1.25 eV": 7.3, "1.5 eV": 6.4, "2 eV": 7.4, "3 eV": 16, "5 eV": 11}, "colour_CIELAB": {"L*": 68, "a*": -2, "b*": -7, "C*": 8}, "sunlight_absorbed_by_an_opaque_piece_percent": 52, "daylight_through_a_10_nm_film_percent": 38, "width_of_hyperbolic_range_eV": 0.85, "absorption_of_a_small_sphere_in_water_um2_per_um3": {"400 to 700 nm": 11, "700 to 1350 nm": 9.6}, "mean_interband_ε2_from_800_to_2500_nm": 8.4}, "structure": {"origin_choice": 2, "cell": {"a": 4.504, "c": 9.191}, "sites": [["Bi", "2a", 0.75, 0.25, 0], ["Th", "2c", 0.25, 0.25, 0.274], ["Te", "2c", 0.25, 0.25, 0.6317]], "relaxed_in": "r²SCAN+rVV10", "starting_structure": "a calculated one from the Materials Project"}, "ground_state": {"method": "r²SCAN+rVV10", "program": "dft", "energy_above_hull_meV_per_atom": 0, "magnetic_order": "none"}, "notes_on_the_results": {"notes": ["The free electrons' plasma energy is 4.36 eV (5.3 across c and 1.3 along c). The plasmon is given for light polarised across c, where the crystal conducts best. That polarisation's ε₁ first rises through zero at 1.62 eV, but with an ε₂ of 6.4 that is too damped to count as a plasmon. The lowest zero that is sharp, or has little loss, is the plasmon at 15.70 eV.", "Up to 8 eV, the mean ε₂ of the transitions between bands has a local peak of 18 at 2.8 eV. For light polarised across c, the ε₂ of the transitions between bands is already over 1 at 0.3 eV, the lowest energy that is looked at, so no onset is given. A clear window, in which it stays under 1 just above the plasmon, is looked for only where the plasmon lies under 5 eV.", "At 633 nm, depending on the polarisation, it reflects 32% across c and 41% along c, a contrast of 9 points.", "Between 0.5 and 5 eV, a small sphere of it in water absorbs with its most prominent peak at 1.54 eV, where its cross-section for each volume is 17 μm² per μm³ and ε is −2.1 + 6.7i for the polarisation that absorbs most. By 5 eV that cross-section has risen further, to 50. The sphere's plasmon needs ε₁ near −3.5 and a small ε₂.", "From 0.44 eV to 1.29 eV the crystal is hyperbolic: ε₁ is negative for one polarisation and positive for another, and in both larger in size than ε₂. The loss matters least at 0.57 eV, where ε is −83 + 26i across c and 13 + 4.1i along c. Its lower end is set by the positive ε₁, and just beyond it ε is 5.3 + 6.4i along c. Its upper end is set by the negative ε₁, and just beyond it ε is −7.9 + 8.1i across c."]}, "run_times": {"this_property": ["r²SCAN+rVV10 single point with independent-particle optics (6 atoms, 300 k-points, 75 empty bands): 28 min on 4 vCPUs (AMD EPYC)."]}}